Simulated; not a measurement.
{"formula": "CsKAu2Te2", "space_group": "P-3m1", "property": "Bader charges", "method": {"name": "r²SCAN+rVV10, with Bader's analysis of the density", "program": "our DFT code", "known_error": "In our tests on over 100 crystals, our DFT code's and VASP's mean charges of an element differed by 0.01 e in the median, and by about 0.3 e at most, in perchlorates, where our DFT code's match a calculation with all the electrons."}, "notes": ["A Bader charge is not an oxidation state: in a salt it's usually smaller, and in an alloy it also counts how the atoms share the space.", "Our own script averages the atoms' charges, and gives any maximum of the density on a bond between two like atoms of a non-metal or metalloid to those atoms.", "Electrons between the atoms, as in an electride, count as an atom's unless the density has a maximum there.", "The values leave out spin–orbit coupling."], "caution": "The crystal's structure or ground state is in some doubt; see the notes after the results.", "values": {"mean_charges_e": {"Cs": 0.76, "K": 0.8, "Au": -0.43, "Te": -0.36}, "mean_basin_volumes_Å3": {"Cs": 37.9, "K": 20.8, "Au": 31.6, "Te": 37.9}}, "structure": {"cell": {"a": 4.711, "c": 10.295}, "sites": [["Cs", "1a", 0, 0, 0], ["K", "1b", 0, 0, 0.5], ["Au", "2d", "1/3", "2/3", 0.2714], ["Te", "2d", "1/3", "2/3", 0.7301]], "relaxed_in": "r²SCAN+rVV10", "starting_structure": "a calculated one from the Alexandria database"}, "ground_state": {"method": "r²SCAN+rVV10", "program": "our DFT code", "energy_above_hull_meV_per_atom": 12, "magnetic_order": "none"}, "notes_on_the_results": {"notes": ["The remaining notes are on the crystal's structure and ground state.", "The ground state's bands, in r²SCAN+rVV10, touch or overlap only slightly, and that functional can close a real gap."]}, "run_times": {"this_property": ["Our DFT code, r²SCAN+rVV10 single point with Bader charges (6 atoms, 540 k-points): 42 s on 4 vCPUs (Intel Xeon)."]}}